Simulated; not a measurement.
{"formula": "Sc2Fe3Rh", "space_group": "P6_3/mmc", "property": "electric field gradients and quadrupole couplings", "method": {"name": "r²SCAN", "program": "dft", "known_error": "In our tests on 74 crystals, none a known magnet or with a U, 83 quadrupole couplings lay typically 10% from the measured ones, but small ones can be far off, and in four salts with nearly degenerate d orbitals Fe's Mössbauer splittings were mostly 1.6 to 3 times too large."}, "notes": ["The gradients are for atoms at rest. Vzz is the tensor's principal value of largest size. A coupling is the size of eQVzz/h, for the isotope's tabulated quadrupole moment Q (Stone, IAEA, INDC(NDS)-0833, 2021).", "The gradients are those of the magnetic state, whose order, uneven filling of the orbitals or slight distortion can give a site a gradient or an asymmetry that the structure's symmetry forbids. Where it makes a site's atoms differ, the largest is given. An NQR line leaves out the hyperfine field of that order, which would split it.", "The remaining notes are on the crystal's structure and ground state.", "r²SCAN puts the magnetic metals Cr, Fe and Co too low in energy beside many of their compounds, so one that has been made can seem unstable, most of all where that element is among its competing phases.", "r²SCAN can give a metal moments that are too large, or that the real one lacks, and can choose the wrong order."], "caution": "Some of these results are doubtful; see the notes after them.", "structure": {"cell": {"a": 5.001, "c": 8.427}, "sites": [["Sc", "4f", "1/3", "2/3", 0.0626], ["Fe", "6h", 0.8291, 0.6582, 0.25], ["Rh", "2a", 0, 0, 0]], "relaxed_in": "r²SCAN", "starting_structure": "a calculated one from the Alexandria database"}, "values": {"sites": {"Sc": {"Vzz_1e21_V_per_m2": -0.23, "asymmetry": 0.0, "Vzz_axis": "along c (towards a neighbouring Sc)", "isotope": "45Sc", "quadrupole_coupling_size_MHz": 1.22, "highest_NQR_line_MHz": 0.262}, "Fe": {"Vzz_1e21_V_per_m2": -5.44, "asymmetry": 0.3}, "Rh": {"Vzz_1e21_V_per_m2": -8.21, "asymmetry": 0.0}}}, "ground_state": {"method": "r²SCAN", "program": "dft", "energy_above_hull_meV_per_atom": 78, "magnetic_order": "ferrimagnetic"}, "notes_on_the_results": {"notes": ["At Fe and Rh, a coarser mesh of k-points may change the gradient by up to a quarter, or by 0.04 × 10²¹ V/m² where it is small."]}, "run_times": {"this_property": ["r²SCAN single point with electric field gradients, 2 runs (12 atoms, spin-polarised): 14 s (600 k-points) and 65 s (1,352 k-points) on 16 vCPUs."]}}